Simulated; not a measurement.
{"formula": "TaClF8", "space_group": "Pcca", "property": "orbital make-up of the electronic states", "method": {"name": "r²SCAN+rVV10, with Löwdin's projections of the states", "program": "our DFT code", "known_error": "In our tests on 61 crystals, our DFT code and VASP agreed within 0.05 eV on a centre and 1 point on a share nine times in ten, but another choice of orbitals often changes a share by 10 to 60% of itself, and typically moves a centre by 0.1 eV, or by 0.3 for an early metal's d and 0.7 for a metal's p."}, "notes": ["Our DFT code projects the states on free atoms' orbitals, made orthogonal by Löwdin's method, and our own script averages over energy, so counts and shares are approximate.", "A shell's centre is the mean energy of the middle 80% of its filled states, over all its element's atoms, and its marks are the means around their 10% and 90% points. Its count includes its share of the bonds, so a formally empty shell has one too.", "What a shell has below the lowest energy that is counted, as in the 2s bands of N, O and F, is left out, so its count can be short.", "Energies are from the valence-band top, and states are counted down to −12 eV. A shell may have gaps between its marks, so its centre is a mean and needn't be a level. Weight in a distant band can pull a mark far out, and the centre too.", "The shares of the highest filled and the lowest empty state are means over any states that are degenerate with them. Those within 0.3 eV can differ, since a flatter band nearby can outweigh that state.", "The rest of the states lies in shells that aren't named, such as most elements' outer s, or in no orbital, as between the atoms. Most metals' empty p shells aren't projected on, so their neighbours' counts and shares take in part of that weight.", "These states are calculated without spin–orbit coupling, which would split Ta 5d.", "The remaining notes are on the crystal's structure and ground state.", "In a crystal of molecules, the gap in r²SCAN+rVV10 was typically 35 to 45% narrower than by G₀W₀ in our tests."], "structure": {"cell": {"a": 9.674, "b": 5.757, "c": 10.347}, "sites": [["Ta", "4c", 0, 0.3976, 0.25], ["Cl", "4d", 0.25, 0, 0.0326], ["F", "8f", 0.1016, 0.3718, 0.4051], ["F", "8f", 0.1204, 0.3791, 0.6847], ["F", "8f", 0.116, 0.144, 0.1804], ["F", "8f", 0.1475, 0.1118, 0.9283]], "relaxed_in": "r²SCAN+rVV10", "starting_structure": "a measured one from the Crystallography Open Database"}, "values": {"filled_shells": {"Ta 5d": {"electrons_per_atom": 2.0, "centre_eV": -3.5, "lower_mark_eV": -4.3, "upper_mark_eV": -2.9}, "Cl 3p": {"electrons_per_atom": 3.4, "centre_eV": -4.46, "lower_mark_eV": -7.9, "upper_mark_eV": 0.0}, "F 2p": {"electrons_per_atom": 5.4, "centre_eV": -2.49, "lower_mark_eV": -5.2, "upper_mark_eV": -1.1}}, "shares_within_0.3_eV_of_the_valence_band_top_percent": {"Cl 3p": 54, "F 2p": 45, "the rest": 1}, "shares_within_0.3_eV_of_the_conduction_band_bottom_percent": {"Cl 3p": 57, "F 2p": 33, "Ta 5d": 3, "the rest": 7}, "shares_of_the_highest_filled_state_percent": {"Cl 3p": 51, "F 2p": 48, "the rest": 1}, "shares_of_the_lowest_empty_state_percent": {"Cl 3p": 57, "F 2p": 32, "Ta 5d": 4, "the rest": 8}}, "ground_state": {"method": "r²SCAN+rVV10", "program": "our DFT code", "energy_above_hull_meV_per_atom": 0, "magnetic_order": "none"}, "notes_on_the_results": {"notes": ["The remaining notes are on the crystal's structure and ground state.", "Its volume ends 7% smaller than in the measured structure from which it began. The calculation leaves out thermal and zero-point expansion."]}, "run_times": {"this_property": ["Our DFT code, r²SCAN+rVV10 single point with density of states (40 atoms, 45 k-points, 360-point k-mesh for the density of states): 93 s on 16 vCPUs (Intel Xeon)."]}}